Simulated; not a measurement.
{"formula": "Ba2PtO3", "space_group": "Immm", "property": "Seebeck coefficient against doping and temperature", "of": {"carriers": "holes"}, "method": {"name": "Boltzmann equation at a constant relaxation time, on HSE06's bands with spin–orbit coupling, as our own script fitted them to its levels and r²SCAN's", "program": "The DFT code and BoltzTraP2 26.3.1", "known_error": "In our tests on 16 doped crystals with gaps under 1 eV in r²SCAN, it missed 66 measured coefficients by 20 μV/K in the median, and nine in ten by under 70."}, "notes": ["BoltzTraP2 interpolated the bands from 750 k-points that symmetry leaves distinct, and misses further points near the edges by about 1 meV.", "Each mass is that of one parabolic band with as many holes and the same conductivity or Seebeck coefficient.", "While one sign of carrier conducts, the coefficient depends on how the relaxation time changes with energy, and not on its length. The second set of values has scattering in proportion to the density of states, which in doped crystals missed measurements by more, nearly always falling short, and sometimes had the wrong sign.", "Doping only moves the Fermi level in the static crystal's bands, which is crude at 10²¹ per cm³. Phonon drag and polarons are left out, and whether the crystal can be so doped or so heated isn't calculated."], "caution": "Some of these results are doubtful; see the notes after them.", "structure": {"cell": {"a": 3.903, "b": 4.079, "c": 13.294}, "sites": [["Ba", "4i", 0, 0, 0.3548], ["Pt", "2a", 0, 0, 0], ["O", "2d", 0.5, 0, 0.5], ["O", "4i", 0, 0, 0.1554]], "relaxed_in": "r²SCAN", "starting_structure": "a calculated one, made by putting other elements into a structure from the Materials Project or the Crystallography Open Database and relaxing it with the learned potential PET-OMat"}, "values": {"net_doping_per_cm3": [1e+18, 1e+19, 1e+20, 1e+21], "seebeck_coefficient_microvolt_per_K": {"300 K": [632, 434, 238, 80], "600 K": [714, 516, 319, 138], "900 K": [758, 560, 362, 171]}, "seebeck_coefficient_with_scattering_by_density_of_states_microvolt_per_K": {"300 K": [610, 412, 216, 41], "600 K": [682, 483, 286, 113], "900 K": [732, 534, 337, 155]}, "seebeck_coefficient_by_axis_microvolt_per_K": {"a": {"300 K": [616, 418, 219, 30], "600 K": [665, 466, 268, 68], "900 K": [696, 498, 299, 100]}, "b": {"300 K": [636, 438, 242, 86], "600 K": [721, 523, 326, 145], "900 K": [764, 566, 369, 176]}, "c": {"300 K": [533, 335, 140, 92], "600 K": [654, 457, 268, 152], "900 K": [768, 584, 393, 253]}}, "conductivity_over_relaxation_time_1e18_per_ohm_m_s": {"300 K": [0.019, 0.19, 1.8, 16], "600 K": [0.017, 0.17, 1.7, 16], "900 K": [0.016, 0.16, 1.6, 15]}, "conductivity_over_relaxation_time_by_axis_1e18_per_ohm_m_s": {"a": {"300 K": [0.0092, 0.091, 0.89, 5.6], "600 K": [0.0065, 0.065, 0.62, 4.2], "900 K": [0.0046, 0.046, 0.45, 3.2]}, "b": {"300 K": [0.046, 0.46, 4.6, 44], "600 K": [0.044, 0.44, 4.4, 43], "900 K": [0.043, 0.43, 4.3, 42]}, "c": {"300 K": [9.6e-05, 0.00093, 0.0071, 0.023], "600 K": [4.4e-05, 0.00044, 0.004, 0.027], "900 K": [3.7e-05, 0.00037, 0.0036, 0.033]}}, "undoped_seebeck_coefficient_microvolt_per_K": {"900 K": -674}, "undoped_seebeck_coefficient_with_scattering_by_density_of_states_microvolt_per_K": {"900 K": -822}, "undoped_seebeck_coefficient_by_axis_microvolt_per_K": {"a": {"900 K": -666}, "b": {"900 K": -669}, "c": {"900 K": -1038}}, "undoped_conductivity_over_relaxation_time_1e18_per_ohm_m_s": {"900 K": 0.00068}, "undoped_conductivity_over_relaxation_time_by_axis_1e18_per_ohm_m_s": {"a": {"900 K": 0.00018}, "b": {"900 K": 0.0018}, "c": {"900 K": 2.9e-05}}, "undoped_carriers_of_each_sign_per_cm3": {"900 K": 8500000000000000.0}, "fermi_level_below_the_valence_band_top_eV": {"300 K": [-0.13, -0.07, -0.01, 0.11], "600 K": [-0.32, -0.2, -0.07, 0.09], "900 K": [-0.52, -0.34, -0.15, 0.06]}, "conductivity_mass_in_electron_masses": {"300 K": [1.5, 1.5, 1.5, 1.7], "600 K": [1.7, 1.7, 1.7, 1.8], "900 K": [1.8, 1.8, 1.8, 1.9]}, "seebeck_mass_in_electron_masses": {"300 K": [2.9, 2.9, 2.8, 2.8], "600 K": [2.8, 2.8, 2.7, 2.7], "900 K": [2.6, 2.6, 2.6, 2.5]}, "highest_power_factor_over_relaxation_time_1e10_W_per_m_K2_s": {"300 K": 12, "600 K": 30, "900 K": 44}, "doping_at_that_power_factor_per_cm3": {"300 K": 3e+20, "600 K": 9e+20, "900 K": 1e+21}, "seebeck_coefficient_at_that_power_factor_microvolt_per_K": {"300 K": 160, "600 K": 146, "900 K": 171}, "gap_of_these_bands_eV": 1.71}, "ground_state": {"method": "r²SCAN", "program": "dft", "energy_above_hull_meV_per_atom": 0, "magnetic_order": "none"}, "notes_on_the_results": {"notes": ["The bands are r²SCAN's, corrected by a fit to HSE06's own levels at 64 k-points. Near the edges the fit misses a point that is left out of it by about 4 meV, on average.", "The bands have a gap of 1.71 eV, against a gap of 0.40 eV in r²SCAN with spin–orbit coupling.", "Within 0.3 eV of their top, the valence bands have maxima at the zone-boundary point k = (0.5, 0.5, 0) (one valley). Here k is in the reciprocal axes of the conventional cell. Valleys with a barrier of under 15 meV between them count as one.", "The undoped values hang on the gap, and the coefficient above all on the assumption that electrons and holes have the same relaxation time. At 900 K they hold only for a perfect crystal, since a real one's defects can outnumber so few carriers. At 900 K the coefficient can be tens of μV/K off, since the sums count no state over 18 kT from the Fermi level. At 300 and 600 K the gap is too wide for the sums to give them.", "The values without an axis are for grains of all orientations side by side. It can conduct under 5% as well along c as it does at best, so the coefficient there is of little use.", "The highest power factor is sought among the dopings of 10¹⁷ to 10²¹ per cm³ that give the coefficient the carriers' own sign, and leave the Fermi level within 0.5 eV of the gap. At 900 K it is still rising at one of those limits.", "The remaining notes are on the crystal's structure and ground state.", "In r²SCAN, a gap as narrow as this crystal's is often half the real one, or less."]}, "run_times": {"this_property": ["r²SCAN+SOC single point with band energies, 7 runs (6 atoms, 200 k-points): from 7 s (bands at 17 k-points) to 16 s (bands at 125 k-points) on 16 vCPUs (AMD EPYC), summing to 78 s.", "r²SCAN+SOC single point with band energies, 3 runs (6 atoms, 200 k-points): from 11 s (bands at 5 k-points) to 13 s (bands at 10 k-points) on 4 vCPUs (AMD EPYC), summing to 36 s.", "Gaussian-process model of a hybrid's correction to the bands, 3 runs: 1 to 2 s each on 4 vCPUs (AMD EPYC), summing to 4 s.", "HSE06+SOC single point with band energies, 2 runs (6 atoms, 64 k-points, light settings): 38 s (bands at 20 k-points) and 42 s (bands at 27 k-points) on 16 vCPUs (AMD EPYC).", "BoltzTraP2, band interpolation and Boltzmann transport (6 atoms, 4 bands, 750 irreducible k-points): 35 s on 4 vCPUs (AMD EPYC).", "BoltzTraP2, band interpolation and search for valleys (6 atoms, 4 bands, 750 irreducible k-points): 32 s on 4 vCPUs (AMD EPYC).", "Together these used 49 vCPU-minutes."]}}